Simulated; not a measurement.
{"formula": "RbKSnSe3", "space_group": "P-1", "property": "band gap", "method": {"name": "HSE06, without phonons or spin–orbit coupling, but for the values that name the coupling", "program": "dft", "known_error": "In our tests on 150 semiconductors to which it gave 1 to 4 eV, HSE06 missed the measured gap by 0.3 eV on average, and was up to about 1 eV too narrow in ionic ones."}, "notes": ["The change that spin–orbit coupling makes to the gap is from HSE06 made self-consistent with it.", "In our tests on 16 gaps under 4 eV, HSE06 with the coupling was 0.2 eV narrower than measured on average, and it can be 1 eV narrower in an ionic crystal."], "structure": {"cell": {"a": 6.997, "b": 7.727, "c": 8.654, "alpha": 75.77, "beta": 74.21, "gamma": 66.92}, "sites": [["Rb", "2i", 0.1409, 0.4703, 0.1874], ["K", "2i", 0.3999, 0.7939, 0.3864], ["Sn", "2i", 0.1487, 0.9339, 0.8072], ["Se", "2i", 0.1404, 0.1828, 0.5641], ["Se", "2i", 0.2324, 0.0429, 0.0378], ["Se", "2i", 0.3504, 0.5965, 0.7767]], "relaxed_in": "r²SCAN+rVV10", "starting_structure": "a calculated one from the Open Quantum Materials Database"}, "values": {"band_gap_eV": 2.64, "gap_type": "direct", "valence_top_at": "Γ", "conduction_bottom_at": "Γ", "least_direct_gap_eV": 2.64, "band_gap_with_spin_orbit_eV": 2.58, "least_direct_gap_with_spin_orbit_eV": 2.58}, "ground_state": {"method": "r²SCAN+rVV10", "program": "dft", "energy_above_hull_meV_per_atom": 2, "band_gap_eV": 2.12, "band_gap_with_spin_orbit_eV": 2.07, "magnetic_order": "none"}, "run_times": {"this_property": ["HSE06 single point with band energies (12 atoms, 36 k-points, bands at 7 k-points): 42 s on 32 vCPUs (Intel Xeon).", "HSE06 single point (12 atoms, 12 k-points): 29 s on 16 vCPUs (Intel Xeon).", "HSE06+SOC single point (12 atoms, 12 k-points): 92 s on 16 vCPUs (Intel Xeon).", "Together these used 55 vCPU-minutes."]}}